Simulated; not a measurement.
{"material": "monolayer GeSe on ZrN(100)", "family": "contacts to monolayer semiconductors", "design": {"channel": "GeSe", "contact": "ZrN", "face": null}, "system": "monolayer GeSe on ZrN(100)", "channel": "GeSe", "contact": "ZrN", "contact_structure": "rock salt", "contact_face": "(100)", "method": "One unstrained sheet on a slab of the contact, relaxed in r²SCAN+rVV10 by our DFT code, with 0.1 eV of Gaussian smearing, from a structure that the learned potential PET-MAD had chosen and relaxed. The free sheet's HSE06 band edges, with spin–orbit shifts from r²SCAN in VASP, are placed by the electrostatic potential at the sheet's innermost atoms. The values are the cells' weighted mean.", "check_against_measurements": {"summary": "Against published spectra of 18 monolayers on clean conductors (such as those of Bruix et al.), hole barriers were 0.20 eV off (root mean square, and 0.64 at worst), and the change from one channel to another 0.13 eV off, while three monolayer transistors' electron barriers (Xing et al. and Liu et al.) were 0.16 to 0.63 eV under the calculated ones. The change from one contact to another is much less sure: in those spectra it was 0.23 eV off, no better than predicting no change (0.20), and in devices, mostly of thicker flakes that were calculated as one sheet, it was 0.34 eV off against 0.42, a gain that rests on one laboratory's series, with only 5 of 14 large calculated changes measured at half their size or more. One more measured contact gave no result, as its relaxation didn't settle. A later comparison, with one spectrum each of MoSSe, WSSe, PtTe₂, phosphorene, arsenene and PbI₂ (such as that of Sakano et al.), was worse: their hole barriers were 0.38 eV off (0.73 for phosphorene), and a change of channel 0.41 eV, against 0.73 for predicting none. Beyond those, only the dichalcogenides of Mo and W, PtSe₂, InSe and GaSe were compared. The other properties, the metallic compounds and most of the other contacts weren't.", "properties": {"electron barrier": {"bar": "missed, with an error of 0.23 eV in a change of contact in spectra, against 0.20 for predicting no change, though it met the bar in devices and, over all the spectra, for a change of channel", "least_change_taken_as_resolved": "0.45 eV"}, "hole barrier": {"bar": "missed, with an error of 0.23 eV in a change of contact in spectra, against 0.20 for predicting no change, though it met the bar in devices and, over all the spectra, for a change of channel", "least_change_taken_as_resolved": "0.45 eV"}}, "failed": {"a barrier's change between two contacts, against spectra": "an error in a change of 0.23 eV, against a bar of 0.40 and 0.20 for predicting no change, though it beat that against devices"}}, "limits": "This is an ideal, clean and static contact to an undoped sheet, unlike a metal that is evaporated straight onto one. The free sheet's edges are moved rigidly, which leaves out the contact's screening of the gap and the mixing of their states. Barriers read from transistors can be far lower. Only pure Fe, Co and Ni have spin, and no charge density wave is looked for, though a contact's free top layer can relax into one. The sheet can shift one thin slab's work function by up to about 0.3 eV.", "caution": "Some of these results are doubtful; see the notes after them.", "definitions": "The electron barrier is the sheet's conduction edge less the Fermi level, and the hole barrier the Fermi level less its valence edge. The spacing is between the two facing planes of atoms. The work of separation parts the two without letting either relax.", "free_sheet": {"structure": "puckered", "lattice_A": [3.768, 4.628], "ionisation_energy_eV": 5.114, "electron_affinity_eV": 3.244}, "values": {"electron_barrier_eV": 0.199, "hole_barrier_eV": 1.671, "work_function_of_slab_underside_eV": 2.199, "vacuum_level_change_on_adding_sheet_eV": 1.47, "rigid_work_of_separation_J_per_m2": 1.161, "spacing_between_outer_planes_A": 3.021}, "cells": [{"contact_thickness": "4 planes", "contact_strains": [0.0111, -0.012], "area_A2": 104.64, "weight": 0.5, "values": {"electron_barrier_eV": 0.217, "hole_barrier_eV": 1.653, "work_function_of_slab_underside_eV": 2.168, "vacuum_level_change_on_adding_sheet_eV": 1.525, "rigid_work_of_separation_J_per_m2": 1.215, "spacing_between_outer_planes_A": 3.011}, "largest_force_eV_per_A": 0.023, "structure_from_learned_potential": {"cell_A": [[0.0, 4.628, 0.0], [-22.61, 0.0, 0.0], [0.0, 0.0, 27.039]], "symbols": ["Ge", "Ge", "Se", "Se", "Ge", "Ge", "Se", "Se", "Ge", "Ge", "Se", "Se", "Ge", "Ge", "Se", "Se", "Ge", "Ge", "Se", "Se", "Ge", "Ge", "Se", "Se", "Zr", "Zr", "Zr", "Zr", "Zr", "Zr", "Zr", "Zr", "Zr", "Zr", "N", "N", "N", "N", "N", "N", "N", "N", "N", "N", "Zr", "Zr", "Zr", "Zr", "Zr", "Zr", "Zr", "Zr", "Zr", "Zr", "N", "N", "N", "N", "N", "N", "N", "N", "N", "N", "Zr", "Zr", "Zr", "Zr", "Zr", "Zr", "Zr", "Zr", "Zr", "Zr", "N", "N", "N", "N", "N", "N", "N", "N", "N", "N", "Zr", "Zr", "Zr", "Zr", "Zr", "Zr", "Zr", "Zr", "Zr", "Zr", "N", "N", "N", "N", "N", "N", "N", "N", "N", "N"], "positions_A": [[-39.612, 1.772, 17.087], [-38.1, 4.044, 20.039], [-39.947, 2.322, 19.556], [-37.948, 4.593, 17.553], [-36.211, 1.828, 17.494], [-34.305, 4.051, 20.009], [-36.195, 2.329, 19.98], [-34.468, 4.596, 17.519], [-32.795, 1.772, 17.054], [-30.672, 4.074, 19.528], [-32.455, 2.324, 19.519], [-30.867, 4.701, 17.0], [-28.952, 1.72, 16.762], [-26.864, 4.048, 19.364], [-28.752, 2.38, 19.177], [-26.916, 4.786, 16.883], [-24.882, 1.728, 16.729], [-22.917, 4.05, 19.37], [-24.887, 2.412, 19.124], [-22.856, 4.782, 16.885], [-20.822, 1.723, 16.772], [-19.126, 4.074, 19.555], [-21.032, 2.376, 19.192], [-18.926, 4.691, 17.026], [-2.261, 2.329, 13.892], [-0.008, -0.003, 13.925], [-6.766, 2.325, 13.901], [-4.512, -0.003, 13.925], [-11.284, 2.315, 13.913], [-9.021, -0.003, 13.924], [-15.845, 2.314, 13.913], [-13.564, -0.004, 13.898], [-20.365, 2.324, 13.902], [-18.108, -0.002, 13.922], [-22.622, 2.319, 13.936], [-20.366, -0.008, 13.936], [-4.507, 2.319, 13.935], [-2.26, -0.006, 13.933], [-9.014, 2.32, 13.957], [-6.763, -0.008, 13.934], [-13.564, 2.319, 13.997], [-11.292, -0.005, 13.985], [-18.114, 2.32, 13.961], [-15.835, -0.004, 13.987], [-2.261, 0.0, 11.634], [0.0, 2.314, 11.634], [-6.783, 0.0, 11.634], [-4.522, 2.314, 11.634], [-11.305, 0.0, 11.634], [-9.044, 2.314, 11.634], [-15.827, 0.0, 11.634], [-13.566, 2.314, 11.634], [-20.349, 0.0, 11.634], [-18.088, 2.314, 11.634], [-22.61, 0.0, 11.738], [-20.349, 2.314, 11.738], [-4.522, 0.0, 11.738], [-2.261, 2.314, 11.738], [-9.044, 0.0, 11.738], [-6.783, 2.314, 11.738], [-13.566, 0.0, 11.738], [-11.305, 2.314, 11.738], [-18.088, 0.0, 11.738], [-15.827, 2.314, 11.738], [-2.261, 2.314, 9.403], [-22.61, 0.0, 9.403], [-6.783, 2.314, 9.403], [-4.522, 0.0, 9.403], [-11.305, 2.314, 9.403], [-9.044, 0.0, 9.403], [-15.827, 2.314, 9.403], [-13.566, 0.0, 9.403], [-20.349, 2.314, 9.403], [-18.088, 0.0, 9.403], [-22.61, 2.314, 9.328], [-20.349, 0.0, 9.328], [-4.522, 2.314, 9.328], [-2.261, 0.0, 9.328], [-9.044, 2.314, 9.328], [-6.783, 0.0, 9.328], [-13.566, 2.314, 9.328], [-11.305, 0.0, 9.328], [-18.088, 2.314, 9.328], [-15.827, 0.0, 9.328], [-2.261, 0.0, 7.196], [0.0, 2.314, 7.196], [-6.783, 0.0, 7.196], [-4.522, 2.314, 7.196], [-11.305, 0.0, 7.196], [-9.044, 2.314, 7.196], [-15.827, 0.0, 7.196], [-13.566, 2.314, 7.196], [-20.349, 0.0, 7.196], [-18.088, 2.314, 7.196], [-22.61, 0.0, 7.0], [-20.349, 2.314, 7.0], [-4.522, 0.0, 7.0], [-2.261, 2.314, 7.0], [-9.044, 0.0, 7.0], [-6.783, 2.314, 7.0], [-13.566, 0.0, 7.0], [-11.305, 2.314, 7.0], [-18.088, 0.0, 7.0], [-15.827, 2.314, 7.0]]}, "structure_after_dft": {"cell_A": [[0.0, 4.628, 0.0], [-22.61, 0.0, 0.0], [0.0, 0.0, 27.039]], "symbols": ["Ge", "Ge", "Se", "Se", "Ge", "Ge", "Se", "Se", "Ge", "Ge", "Se", "Se", "Ge", "Ge", "Se", "Se", "Ge", "Ge", "Se", "Se", "Ge", "Ge", "Se", "Se", "Zr", "Zr", "Zr", "Zr", "Zr", "Zr", "Zr", "Zr", "Zr", "Zr", "N", "N", "N", "N", "N", "N", "N", "N", "N", "N", "Zr", "Zr", "Zr", "Zr", "Zr", "Zr", "Zr", "Zr", "Zr", "Zr", "N", "N", "N", "N", "N", "N", "N", "N", "N", "N", "Zr", "Zr", "Zr", "Zr", "Zr", "Zr", "Zr", "Zr", "Zr", "Zr", "N", "N", "N", "N", "N", "N", "N", "N", "N", "N", "Zr", "Zr", "Zr", "Zr", "Zr", "Zr", "Zr", "Zr", "Zr", "Zr", "N", "N", "N", "N", "N", "N", "N", "N", "N", "N"], "positions_A": [[-39.637, 1.719, 16.895], [-38.092, 4.004, 19.877], [-39.94, 2.298, 19.487], [-37.958, 4.573, 17.366], [-36.211, 1.789, 17.214], [-34.31, 4.008, 19.849], [-36.198, 2.302, 19.747], [-34.456, 4.57, 17.333], [-32.769, 1.713, 16.875], [-30.678, 4.018, 19.505], [-32.462, 2.298, 19.461], [-30.838, 4.632, 16.894], [-28.936, 1.665, 16.733], [-26.861, 3.976, 19.373], [-28.758, 2.301, 19.178], [-26.896, 4.716, 16.844], [-24.884, 1.668, 16.739], [-22.916, 3.977, 19.375], [-24.89, 2.311, 19.16], [-22.877, 4.714, 16.844], [-20.835, 1.662, 16.733], [-19.114, 4.018, 19.516], [-21.027, 2.299, 19.182], [-18.945, 4.621, 16.904], [-2.262, 2.344, 13.922], [-0.005, -0.009, 13.954], [-6.767, 2.339, 13.932], [-4.518, -0.009, 13.953], [-11.286, 2.32, 13.964], [-9.03, -0.005, 13.968], [-15.845, 2.319, 13.964], [-13.565, -0.018, 13.929], [-20.365, 2.338, 13.934], [-18.103, -0.005, 13.967], [-22.623, 2.333, 13.92], [-20.365, -0.016, 13.908], [-4.51, 2.332, 13.921], [-2.262, -0.014, 13.921], [-9.016, 2.34, 13.92], [-6.767, -0.015, 13.908], [-13.565, 2.33, 13.963], [-11.304, -0.027, 13.932], [-18.115, 2.34, 13.922], [-15.827, -0.026, 13.935], [-2.261, 0.0, 11.646], [0.0, 2.314, 11.646], [-6.783, 0.0, 11.646], [-4.522, 2.314, 11.646], [-11.305, 0.0, 11.646], [-9.044, 2.314, 11.646], [-15.827, 0.0, 11.646], [-13.566, 2.314, 11.646], [-20.349, 0.0, 11.646], [-18.088, 2.314, 11.646], [-22.61, 0.0, 11.762], [-20.349, 2.314, 11.762], [-4.522, 0.0, 11.762], [-2.261, 2.314, 11.762], [-9.044, 0.0, 11.762], [-6.783, 2.314, 11.762], [-13.566, 0.0, 11.762], [-11.305, 2.314, 11.762], [-18.088, 0.0, 11.762], [-15.827, 2.314, 11.762], [-2.261, 2.314, 9.438], [-22.61, 0.0, 9.438], [-6.783, 2.314, 9.438], [-4.522, 0.0, 9.438], [-11.305, 2.314, 9.438], [-9.044, 0.0, 9.438], [-15.827, 2.314, 9.438], [-13.566, 0.0, 9.438], [-20.349, 2.314, 9.438], [-18.088, 0.0, 9.438], [-22.61, 2.314, 9.347], [-20.349, 0.0, 9.347], [-4.522, 2.314, 9.347], [-2.261, 0.0, 9.347], [-9.044, 2.314, 9.347], [-6.783, 0.0, 9.347], [-13.566, 2.314, 9.347], [-11.305, 0.0, 9.347], [-18.088, 2.314, 9.347], [-15.827, 0.0, 9.347], [-2.261, 0.0, 7.224], [0.0, 2.314, 7.224], [-6.783, 0.0, 7.224], [-4.522, 2.314, 7.224], [-11.305, 0.0, 7.224], [-9.044, 2.314, 7.224], [-15.827, 0.0, 7.224], [-13.566, 2.314, 7.224], [-20.349, 0.0, 7.224], [-18.088, 2.314, 7.224], [-22.61, 0.0, 7.071], [-20.349, 2.314, 7.071], [-4.522, 0.0, 7.071], [-2.261, 2.314, 7.071], [-9.044, 0.0, 7.071], [-6.783, 2.314, 7.071], [-13.566, 0.0, 7.071], [-11.305, 2.314, 7.071], [-18.088, 0.0, 7.071], [-15.827, 2.314, 7.071]]}}, {"contact_thickness": "5 planes", "contact_strains": [0.0111, -0.012], "area_A2": 104.64, "weight": 0.5, "values": {"electron_barrier_eV": 0.181, "hole_barrier_eV": 1.689, "work_function_of_slab_underside_eV": 2.229, "vacuum_level_change_on_adding_sheet_eV": 1.414, "rigid_work_of_separation_J_per_m2": 1.106, "spacing_between_outer_planes_A": 3.031}, "largest_force_eV_per_A": 0.039, "structure_from_learned_potential": {"cell_A": [[0.0, 4.628, 0.0], [-22.61, 0.0, 0.0], [0.0, 0.0, 29.362]], "symbols": ["Ge", "Ge", "Se", "Se", "Ge", "Ge", "Se", "Se", "Ge", "Ge", "Se", "Se", "Ge", "Ge", "Se", "Se", "Ge", "Ge", "Se", "Se", "Ge", "Ge", "Se", "Se", "Zr", "Zr", "Zr", "Zr", "Zr", "Zr", "Zr", "Zr", "Zr", "Zr", "N", "N", "N", "N", "N", "N", "N", "N", "N", "N", "Zr", "Zr", "Zr", "Zr", "Zr", "Zr", "Zr", "Zr", "Zr", "Zr", "N", "N", "N", "N", "N", "N", "N", "N", "N", "N", "Zr", "Zr", "Zr", "Zr", "Zr", "Zr", "Zr", "Zr", "Zr", "Zr", "N", "N", "N", "N", "N", "N", "N", "N", "N", "N", "Zr", "Zr", "Zr", "Zr", "Zr", "Zr", "Zr", "Zr", "Zr", "Zr", "N", "N", "N", "N", "N", "N", "N", "N", "N", "N", "Zr", "Zr", "Zr", "Zr", "Zr", "Zr", "Zr", "Zr", "Zr", "Zr", "N", "N", "N", "N", "N", "N", "N", "N", "N", "N"], "positions_A": [[-39.615, 1.778, 19.408], [-38.104, 4.05, 22.362], [-39.953, 2.327, 21.875], [-37.95, 4.6, 19.879], [-36.215, 1.835, 19.821], [-34.304, 4.056, 22.329], [-36.197, 2.336, 22.305], [-34.471, 4.603, 19.842], [-32.798, 1.776, 19.37], [-30.67, 4.079, 21.838], [-32.455, 2.329, 21.834], [-30.871, 4.706, 19.313], [-28.957, 1.723, 19.066], [-26.866, 4.053, 21.668], [-28.752, 2.385, 21.48], [-26.918, 4.795, 19.19], [-24.884, 1.732, 19.031], [-22.92, 4.054, 21.674], [-24.889, 2.417, 21.424], [-22.856, 4.79, 19.192], [-20.821, 1.725, 19.078], [-19.133, 4.079, 21.867], [-21.036, 2.38, 21.495], [-18.926, 4.696, 19.341], [-2.261, 2.328, 16.196], [-0.008, -0.003, 16.232], [-6.766, 2.325, 16.205], [-4.511, -0.003, 16.231], [-11.285, 2.315, 16.217], [-9.021, -0.002, 16.229], [-15.844, 2.314, 16.218], [-13.563, -0.004, 16.202], [-20.365, 2.323, 16.207], [-18.107, -0.002, 16.227], [-22.622, 2.319, 16.252], [-20.366, -0.008, 16.253], [-4.507, 2.319, 16.251], [-2.26, -0.006, 16.249], [-9.014, 2.32, 16.275], [-6.763, -0.007, 16.251], [-13.563, 2.318, 16.316], [-11.292, -0.004, 16.303], [-18.114, 2.32, 16.279], [-15.835, -0.004, 16.306], [-2.261, 0.0, 13.962], [0.0, 2.314, 13.962], [-6.783, 0.0, 13.962], [-4.522, 2.314, 13.962], [-11.305, 0.0, 13.962], [-9.044, 2.314, 13.962], [-15.827, 0.0, 13.962], [-13.566, 2.314, 13.962], [-20.349, 0.0, 13.962], [-18.088, 2.314, 13.962], [-22.61, 0.0, 14.013], [-20.349, 2.314, 14.013], [-4.522, 0.0, 14.013], [-2.261, 2.314, 14.013], [-9.044, 0.0, 14.013], [-6.783, 2.314, 14.013], [-13.566, 0.0, 14.013], [-11.305, 2.314, 14.013], [-18.088, 0.0, 14.013], [-15.827, 2.314, 14.013], [-2.261, 2.314, 11.674], [-22.61, 0.0, 11.674], [-6.783, 2.314, 11.674], [-4.522, 0.0, 11.674], [-11.305, 2.314, 11.674], [-9.044, 0.0, 11.674], [-15.827, 2.314, 11.674], [-13.566, 0.0, 11.674], [-20.349, 2.314, 11.674], [-18.088, 0.0, 11.674], [-22.61, 2.314, 11.677], [-20.349, 0.0, 11.677], [-4.522, 2.314, 11.677], [-2.261, 0.0, 11.677], [-9.044, 2.314, 11.677], [-6.783, 0.0, 11.677], [-13.566, 2.314, 11.677], [-11.305, 0.0, 11.677], [-18.088, 2.314, 11.677], [-15.827, 0.0, 11.677], [-2.261, 0.0, 9.396], [0.0, 2.314, 9.396], [-6.783, 0.0, 9.396], [-4.522, 2.314, 9.396], [-11.305, 0.0, 9.396], [-9.044, 2.314, 9.396], [-15.827, 0.0, 9.396], [-13.566, 2.314, 9.396], [-20.349, 0.0, 9.396], [-18.088, 2.314, 9.396], [-22.61, 0.0, 9.361], [-20.349, 2.314, 9.361], [-4.522, 0.0, 9.361], [-2.261, 2.314, 9.361], [-9.044, 0.0, 9.361], [-6.783, 2.314, 9.361], [-13.566, 0.0, 9.361], [-11.305, 2.314, 9.361], [-18.088, 0.0, 9.361], [-15.827, 2.314, 9.361], [-2.261, 2.314, 7.202], [0.0, 0.0, 7.202], [-6.783, 2.314, 7.202], [-4.522, 0.0, 7.202], [-11.305, 2.314, 7.202], [-9.044, 0.0, 7.202], [-15.827, 2.314, 7.202], [-13.566, 0.0, 7.202], [-20.349, 2.314, 7.202], [-18.088, 0.0, 7.202], [-22.61, 2.314, 7.0], [-20.349, 0.0, 7.0], [-4.522, 2.314, 7.0], [-2.261, 0.0, 7.0], [-9.044, 2.314, 7.0], [-6.783, 0.0, 7.0], [-13.566, 2.314, 7.0], [-11.305, 0.0, 7.0], [-18.088, 2.314, 7.0], [-15.827, 0.0, 7.0]]}, "structure_after_dft": {"cell_A": [[0.0, 4.628, 0.0], [-22.61, 0.0, 0.0], [0.0, 0.0, 29.362]], "symbols": ["Ge", "Ge", "Se", "Se", "Ge", "Ge", "Se", "Se", "Ge", "Ge", "Se", "Se", "Ge", "Ge", "Se", "Se", "Ge", "Ge", "Se", "Se", "Ge", "Ge", "Se", "Se", "Zr", "Zr", "Zr", "Zr", "Zr", "Zr", "Zr", "Zr", "Zr", "Zr", "N", "N", "N", "N", "N", "N", "N", "N", "N", "N", "Zr", "Zr", "Zr", "Zr", "Zr", "Zr", "Zr", "Zr", "Zr", "Zr", "N", "N", "N", "N", "N", "N", "N", "N", "N", "N", "Zr", "Zr", "Zr", "Zr", "Zr", "Zr", "Zr", "Zr", "Zr", "Zr", "N", "N", "N", "N", "N", "N", "N", "N", "N", "N", "Zr", "Zr", "Zr", "Zr", "Zr", "Zr", "Zr", "Zr", "Zr", "Zr", "N", "N", "N", "N", "N", "N", "N", "N", "N", "N", "Zr", "Zr", "Zr", "Zr", "Zr", "Zr", "Zr", "Zr", "Zr", "Zr", "N", "N", "N", "N", "N", "N", "N", "N", "N", "N"], "positions_A": [[-39.635, 1.784, 19.263], [-38.095, 4.061, 22.254], [-39.934, 2.347, 21.808], [-37.954, 4.638, 19.751], [-36.214, 1.846, 19.596], [-34.309, 4.064, 22.226], [-36.2, 2.364, 22.125], [-34.465, 4.637, 19.718], [-32.777, 1.776, 19.236], [-30.686, 4.074, 21.824], [-32.474, 2.348, 21.776], [-30.866, 4.676, 19.238], [-28.966, 1.705, 19.041], [-26.882, 4.037, 21.641], [-28.776, 2.352, 21.462], [-26.917, 4.764, 19.154], [-24.884, 1.707, 19.038], [-22.896, 4.039, 21.646], [-24.89, 2.38, 21.425], [-22.857, 4.76, 19.154], [-20.81, 1.705, 19.043], [-19.112, 4.075, 21.841], [-21.013, 2.348, 21.47], [-18.922, 4.667, 19.254], [-2.262, 2.333, 16.223], [-0.005, -0.01, 16.248], [-6.763, 2.328, 16.234], [-4.518, -0.011, 16.247], [-11.287, 2.313, 16.262], [-9.025, -0.004, 16.262], [-15.844, 2.313, 16.261], [-13.565, -0.011, 16.231], [-20.369, 2.327, 16.236], [-18.108, -0.004, 16.262], [-22.62, 2.321, 16.267], [-20.36, -0.012, 16.259], [-4.513, 2.321, 16.268], [-2.262, -0.006, 16.268], [-9.021, 2.326, 16.268], [-6.771, -0.012, 16.259], [-13.565, 2.32, 16.303], [-11.303, -0.018, 16.283], [-18.11, 2.326, 16.271], [-15.829, -0.017, 16.285], [-2.261, 0.0, 13.996], [0.0, 2.314, 13.996], [-6.783, 0.0, 13.996], [-4.522, 2.314, 13.996], [-11.305, 0.0, 13.996], [-9.044, 2.314, 13.996], [-15.827, 0.0, 13.996], [-13.566, 2.314, 13.996], [-20.349, 0.0, 13.996], [-18.088, 2.314, 13.996], [-22.61, 0.0, 14.016], [-20.349, 2.314, 14.016], [-4.522, 0.0, 14.016], [-2.261, 2.314, 14.016], [-9.044, 0.0, 14.016], [-6.783, 2.314, 14.016], [-13.566, 0.0, 14.016], [-11.305, 2.314, 14.016], [-18.088, 0.0, 14.016], [-15.827, 2.314, 14.016], [-2.261, 2.314, 11.701], [-22.61, 0.0, 11.701], [-6.783, 2.314, 11.701], [-4.522, 0.0, 11.701], [-11.305, 2.314, 11.701], [-9.044, 0.0, 11.701], [-15.827, 2.314, 11.701], [-13.566, 0.0, 11.701], [-20.349, 2.314, 11.701], [-18.088, 0.0, 11.701], [-22.61, 2.314, 11.716], [-20.349, 0.0, 11.716], [-4.522, 2.314, 11.716], [-2.261, 0.0, 11.716], [-9.044, 2.314, 11.716], [-6.783, 0.0, 11.716], [-13.566, 2.314, 11.716], [-11.305, 0.0, 11.716], [-18.088, 2.314, 11.716], [-15.827, 0.0, 11.716], [-2.261, 0.0, 9.433], [0.0, 2.314, 9.433], [-6.783, 0.0, 9.433], [-4.522, 2.314, 9.433], [-11.305, 0.0, 9.433], [-9.044, 2.314, 9.433], [-15.827, 0.0, 9.433], [-13.566, 2.314, 9.433], [-20.349, 0.0, 9.433], [-18.088, 2.314, 9.433], [-22.61, 0.0, 9.418], [-20.349, 2.314, 9.418], [-4.522, 0.0, 9.418], [-2.261, 2.314, 9.418], [-9.044, 0.0, 9.418], [-6.783, 2.314, 9.418], [-13.566, 0.0, 9.418], [-11.305, 2.314, 9.418], [-18.088, 0.0, 9.418], [-15.827, 2.314, 9.418], [-2.261, 2.314, 7.248], [0.0, 0.0, 7.248], [-6.783, 2.314, 7.248], [-4.522, 0.0, 7.248], [-11.305, 2.314, 7.248], [-9.044, 0.0, 7.248], [-15.827, 2.314, 7.248], [-13.566, 0.0, 7.248], [-20.349, 2.314, 7.248], [-18.088, 0.0, 7.248], [-22.61, 2.314, 7.076], [-20.349, 0.0, 7.076], [-4.522, 2.314, 7.076], [-2.261, 0.0, 7.076], [-9.044, 2.314, 7.076], [-6.783, 0.0, 7.076], [-13.566, 2.314, 7.076], [-11.305, 0.0, 7.076], [-18.088, 2.314, 7.076], [-15.827, 0.0, 7.076]]}}], "notes_on_the_results": {"notes": ["in the first cell, the atoms of the sheet's lowest plane lie from 2.80 to 3.43 Å over the contact's top plane, and the barriers are means over places that differ by up to 0.52 eV", "in the second cell, the atoms of the sheet's lowest plane lie from 2.78 to 3.49 Å over the contact's top plane, and the barriers are means over places that differ by up to 0.56 eV", "in the slab's own method the sheet's conduction edge lies at +0.06 eV from the Fermi level, so with 0.1 eV of smearing electrons enter that band and hold the Fermi level there; the electron barrier uses HSE06's edge with its spin–orbit shift, which lies at +0.14 eV from that one", "the sheet is chemically bound, by over 1 J/m², so mixed states may lie in its gap, and the barriers only say where the free sheet's edges would lie"]}, "run_times": ["starting structure from the learned potential PET-MAD, 2 runs (104 to 124 atoms): 47 to 59 s each on 16 vCPUs (Intel Xeon).", "r²SCAN+rVV10 relaxation in our DFT code, 2 runs (104 to 124 atoms): 379 to 483 s each on 60 vCPUs (AMD EPYC).", "r²SCAN+rVV10 single point in our DFT code, 2 runs (104 to 124 atoms): 116 to 197 s each on 60 vCPUs (AMD EPYC).", "r²SCAN+rVV10 single points on the whole and its two parts in our DFT code, 2 runs (104 to 124 atoms): 284 to 319 s each on 60 vCPUs (AMD EPYC)."]}